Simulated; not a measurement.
{"formula": "CdMnO2Cl", "space_group": "P2_1/m", "property": "band gap", "method": {"name": "HSE06, without phonons or spin–orbit coupling", "program": "dft", "known_error": "In our tests on 44 magnetic insulators of 3d metals, HSE06 missed the measured gap, mostly an edge of absorption, by 0.7 eV on average, and was usually too wide."}, "notes": ["Whether the gap is direct is judged in the zone of the magnetic cell, which is twice as large as the crystal's primitive cell and folds its bands.", "Excitations within a partly filled d shell can absorb light far below this gap.", "The remaining notes are on the crystal's structure and ground state.", "r²SCAN+U can choose the wrong magnetic order, or give one to a crystal that really has none."], "values": {"band_gap_eV": 3.19, "gap_type": "indirect, but nearly direct", "least_direct_gap_eV": 3.21, "sizes_of_the_largest_moments_within_atomic_spheres_μB": {"Mn": 3.21}}, "structure": {"cell": {"a": 6.204, "b": 3.7, "c": 7.865, "beta": 101.24}, "sites": [["Cd", "2e", 0.2343, 0.25, 0.0828], ["Mn", "2e", 1.0005, 0.25, 0.6399], ["O", "2e", 0.0548, 0.25, 0.4061], ["O", "2e", 0.9266, 0.25, 0.8559], ["Cl", "2e", 0.4182, 0.25, 0.7994]], "relaxed_in": "r²SCAN+U (U = 1.7 eV on Mn)", "starting_structure": "a calculated one from the Alexandria database"}, "ground_state": {"method": "r²SCAN+U", "program": "dft", "energy_above_hull_meV_per_atom": 80, "band_gap_eV": 1.86, "magnetic_order": "antiferromagnetic"}, "run_times": {"this_property": ["HSE06 single point with band energies (20 atoms, 30 k-points, bands at 7 k-points, spin-polarised): 38 s on 16 vCPUs (Intel Xeon)."]}}